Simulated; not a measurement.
{"formula": "LiY2Os", "space_group": "Fm-3m", "property": "plasma frequency and Fermi velocity", "method": {"name": "r²SCAN", "program": "The DFT code and BoltzTraP2 26.3.1", "known_error": "In our tests on 28 metals, its plasma frequencies missed the measured ones by 13% in the median and were mostly too high, most of all in the magnets Fe and FeSn, at 1.7 and 2.6 times the measured."}, "notes": ["BoltzTraP2 interpolated the bands from 104 irreducible k-points. The sums over the Fermi surface are at 300 K, without spin–orbit coupling. The plasma frequency is Drude's, unscreened. All electrons are taken to have one mean free path λ, which isn't calculated. Correlations that make electrons heavier are left out."], "structure": {"cell": {"a": 6.933}, "sites": [["Li", "4a", 0, 0, 0], ["Y", "8c", 0.25, 0.25, 0.25], ["Os", "4b", 0.5, 0.5, 0.5]], "relaxed_in": "r²SCAN", "starting_structure": "a calculated one from the Open Quantum Materials Database"}, "values": {"plasma_frequency_eV": 4.46, "rms_fermi_velocity_1e5_m_per_s": 4.99, "resistivity_times_mean_free_path_1e-16_ohm_m2": 12.6}, "ground_state": {"method": "r²SCAN", "program": "dft", "energy_above_hull_meV_per_atom": 0, "magnetic_order": "none"}, "notes_on_the_results": {"notes": ["On their own k-mesh, these sums have 0.64 states per eV and atom at the Fermi level."]}, "run_times": {"this_property": ["r²SCAN single point with band energies, 3 runs (4 atoms, 8×8×8 k-mesh): from 8 s (bands at 45 k-points) to 13 s (bands at 320 k-points) on 4 vCPUs (Intel Xeon), summing to 30 s.", "BoltzTraP2, band interpolation and Boltzmann transport, 2 runs (4 atoms, 3 bands): 5 s (104 irreducible k-points) and 6 s (45 irreducible k-points) on 4 vCPUs (Intel Xeon).", "Together these used 2.7 vCPU-minutes."]}}